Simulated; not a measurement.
{"formula": "Ba4Nb2O9", "space_group": "P6_3/m", "property": "point defect", "of": {"defect": "La on Ba's site", "site": ["Ba", "2b", 0, 0, 0]}, "method": {"name": "HSE06 supercell at one k-point, with the atoms held where r²SCAN left them after a search in PBEsol, and corrected for its size", "program": "VASP 6.6.1, with our DFT code for the band gap and the permittivities, and pydefect 0.10.1 for the correction", "known_error": "Twenty donors' levels were 0.13 eV from measured ones on average, but the eight deeper than 0.1 eV were 0.3 off and the worst 1.2."}, "notes": ["VASP then ran HSE06 on six of the defect's structures and on the perfect cell, with the atoms held. Those are the states that were stable in r²SCAN or might become so, and the hybrid hasn't tested any other charge. The valence-band top is the perfect cell's highest level, moved by r²SCAN's step from its k-point to the true top, and the gap of 5.2 eV is HSE06's by our DFT code.", "Where La has a partly filled d or f shell, its levels are less sure, since its structures and spins are r²SCAN's, and a hybrid too can misplace such a shell.", "This La has its usual valence at a charge of +1, so at −3 the last electrons may be trapped on the host's atoms beside it. Only the nearest neighbours are listed, so longer bonds may be left out.", "In such a compound of Nb, HSE06's gap may be too wide as well as too narrow, and the levels' depths err with it.", "The remaining notes are on the crystal's structure and ground state.", "In a wide-gap oxide of Ti, V, Nb, Ta, Mo or W, the gap in r²SCAN is typically 0 to 15% below the measured edge of absorption, by our tests."], "values": {"host_band_gap_eV": 5.16, "stable_charges": [1, -3], "transition_levels": [{"charges": "+1/-3", "above_valence_band_eV": 4.36, "below_conduction_band_eV": 0.79}]}, "structure": {"cell": {"a": 6.089, "c": 16.547}, "sites": [["Ba", "2a", 0, 0, 0.25], ["Ba", "2b", 0, 0, 0], ["Ba", "4f", "1/3", "2/3", 0.1351], ["Nb", "4f", "1/3", "2/3", 0.6591], ["O", "6h", 0.4733, 0.0431, 0.25], ["O", "12i", 0.1101, 0.3553, 0.6088]], "relaxed_in": "r²SCAN", "starting_structure": "a calculated one from the Materials Project"}, "ground_state": {"method": "r²SCAN", "program": "our DFT code", "energy_above_hull_meV_per_atom": 0, "magnetic_order": "none"}, "notes_on_the_results": {"notes": ["Charges from +1 to −3 were calculated, in a supercell of 90 atoms whose images lie 10.5 Å apart. There, at one mean-value k-point, away from Γ, VASP relaxed 16 defect structures with PBEsol, and then, with r²SCAN, the best at each charge that the defect held. A relaxation stops, often at its first step in the second functional, once it is predicted to gain under 4 meV more in the first or 8 meV in the second, and that gain is counted. One that runs out of steps may have up to 50 meV left. The size correction (after Kumagai and Oba) uses a static permittivity of 13 to 21 by axis. Of three sites it is on the one that is lowest at a charge of +1, by 0.31 and 0.87 eV in PBEsol. Its other charges were started only there, and on another site its levels may differ.", "As the Fermi level rises through the gap, the defect's charge goes from +1 to −3. (+1/−3) lies 4.36 eV above the valence-band top and 0.79 eV below the conduction-band bottom. It takes more than one electron at once (negative U), and there the charge 0 lies 0.13 eV higher, −1 lies 0.22 eV higher and −2 lies 0.18 eV higher.", "Counting from the valence-band top, the study from r²SCAN's energies, in the same gap, has (+1/0) at 4.27 eV; (0/−3) unsettled at 4.36 eV. That study's energy at a charge of 0 isn't plain r²SCAN's, whose self-interaction tends to spread a carrier. The trapped electron's energy is taken from its orbital, as calculated in the same structure without that carrier.", "At a charge of +1, it has 6 O at 2.43 Å, where Ba had 6 O at 2.63 Å. At a charge of −3, it has 6 O at 2.32 to 2.56 Å, where Ba had 6 O at 2.63 Å.", "With self-interaction taken out, the study in r²SCAN traps an electron 0.88 eV from the conduction-band bottom, at a charge of 0. Methods can differ by half an eV or more on such a carrier, even on one structure."]}, "run_times": {"this_property": ["Our DFT code, r²SCAN single point (30 atoms, 32 k-points): 15 s on 4 vCPUs (AMD EPYC).", "Our DFT code, HSE06 single point with band energies (30 atoms, 18 k-points, bands at 1 k-point): 1.8 min on 16 vCPUs (AMD EPYC).", "Our DFT code, r²SCAN single point with band energies (30 atoms, 50 k-points, bands at 4 k-points): 17 s on 4 vCPUs (AMD EPYC).", "Our DFT code, r²SCAN DFPT Γ-point phonons, permittivity and Born charges with their ground state (30 atoms, 32 k-points, further k-points of its own for the field's response): 1.8 min on 16 vCPUs (AMD EPYC).", "pydefect, finite-size charge corrections, 26 runs: 2 to 4 s each on 4 vCPUs, summing to 69 s.", "Its runs, timed or not, include those on the perfect crystal, and the semilocal search for the defect's structures."]}}